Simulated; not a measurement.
{"formula": "ZnS", "space_group": "P6_3mc", "property": "band gap", "method": {"name": "HSE06, without phonons or spin–orbit coupling, but for the values that name the coupling", "program": "dft", "known_error": "In our tests on 150 semiconductors to which it gave 1 to 4 eV, HSE06 missed the measured gap by 0.3 eV on average, and was up to about 1 eV too narrow in ionic ones."}, "values": {"band_gap_eV": 3.41, "gap_type": "direct", "valence_top_at": "Γ", "conduction_bottom_at": "Γ", "least_direct_gap_eV": 3.41, "band_gap_with_spin_orbit_eV": 3.39}, "measured": ["Measured: band gap 3.85 eV (4H)."], "structure": {"cell": {"a": 3.809, "c": 12.466}, "sites": [["Zn", "2a", 0, 0, 0], ["Zn", "2b", "1/3", "2/3", 0.25], ["S", "2a", 0, 0, 0.1871], ["S", "2b", "1/3", "2/3", 0.4375]], "relaxed_in": "r²SCAN", "starting_structure": "a measured one from the Crystallography Open Database"}, "ground_state": {"method": "r²SCAN", "program": "dft", "energy_above_hull_meV_per_atom": 0, "band_gap_eV": 2.74, "magnetic_order": "none"}, "notes_on_the_results": {"notes": ["The gap with spin–orbit coupling is HSE06's, less the 0.02 eV that the coupling takes from the gap in r²SCAN on this structure."]}, "run_times": {"this_property": ["HSE06 single point (8 atoms, 72 k-points): 15 s on 16 vCPUs (AMD EPYC).", "r²SCAN+SOC single point with band energies (8 atoms, 72 k-points, with a search for the band edges): 51 s on 16 vCPUs (AMD EPYC).", "Together these used 18 vCPU-minutes.", "Of these, the runs added for a study of the band edges with spin–orbit coupling used 14 vCPU-minutes."]}}